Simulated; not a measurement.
{"material": "amorphous Al₁₁Te₈₉ oxide", "family": "optical oxide films and glasses", "design": {"base": "Te", "second": "Al", "second_percent": 11, "third": null, "third_percent": 0, "fourth": null, "fourth_percent": 0}, "nominal_atomic_percent": {"Al": 3.74, "O": 66.04, "Te": 30.22}, "method": "One cell of this glass, which learned potentials quenched from the melt and DFT then relaxed. One cell's values scatter about the glass's. Springs kept the hot anions from pairing. So fast a quench leaves more disorder than a real glass has, and the composition may really crystallise or unmix. VASP then calculated the cells in r²SCAN+rVV10 at one k-point, without spin. A cell counts as relaxed if no force is over 0.15 eV/Å. A learned potential proposes how the ions follow a strain or a field, and directions in which it slides are pinned. That can leave one cell's modulus a fifth too high. The moduli are Voigt's averages, an upper bound. Neighbours are counted within 1.32 times the cation's usual distance to its three nearest anions, and their means are over the cations. The mean bond length averages each kind of bond's median. The formation energy is from the elements' crystals and molecules, whose runs had their own cutoff and k-meshes, with no correction. The electrons' responses are plain r²SCAN's. The spectrum is of independent electrons on a finer mesh, with the empty bands raised by HSE06's shift. Tauc's line is fitted where α is 30,000 to 200,000 per cm, and no gap is given where it ends well below the cells' lowest transitions. The index is at 633 nm, from ε∞ in a finite field, with that spectrum's dispersion.", "check_against_measurements": {"summary": "Against measurements on dense films and bulk glasses of oxides and oxynitrides, this method's mean error, and its root-mean-square error in a change, were: density 1% low and 5% (45 cases); Young's modulus 18% low and 21% (29 cases); index 1% high and 3% (34 cases); dielectric constant κ 3% low and 37% (76 cases); Tauc gap 13% low and 23% (31 cases, and 1 with no value). Over amorphous materials of all sorts, they were 1% high and 2% for 50 bond lengths, and 1% high and 13% for 53 coordination numbers. No formation energy or thermal conductivity was compared.", "properties": {"density": {"bar": "met", "least_change_taken_as_resolved": "12%"}, "Young's modulus": {"bar": "missed, with an error in a change of 21% (23% among films), against a bar of 11% and 64% for predicting no change", "least_change_taken_as_resolved": "26%"}, "refractive index": {"bar": "missed, with an error in a change of 4.1% among films, against a bar of 3.5% and 19% for predicting no change", "least_change_taken_as_resolved": "7%"}, "dielectric constant κ": {"bar": "missed, with an error in a change of 37% (45% among films), against a bar of 15% and 90% for predicting no change", "least_change_taken_as_resolved": "57%"}, "Tauc gap": {"bar": "missed, with an error in a change of 23%, against a bar of 9% and 39% for predicting no change", "least_change_taken_as_resolved": "26%"}, "mean bond length": {"bar": "missed, with an error in a change of 2.7% among films, against a bar of 2% and 22% for predicting no change", "least_change_taken_as_resolved": "4%"}, "mean coordination number": {"bar": "missed, with an error in a change of 13% (15% among films), against a bar of 10% and 69% for predicting no change", "least_change_taken_as_resolved": "17%"}}}, "atoms_in_the_cell": {"Al": 4, "O": 66, "Te": 30}, "density_g_per_cm3": 5.299, "youngs_modulus_gpa": 50.414, "mean_coordination": 4.0, "mean_bond_length_angstrom": 1.933, "formation_energy_ev_per_atom": -1.304, "static_dielectric_constant": 16.555, "refractive_index": 2.107, "tauc_gap_ev": 3.637, "bulk_modulus_gpa": 30.894, "shear_modulus_gpa": 20.526, "electronic_dielectric_constant": 4.199, "hse06_gap_between_levels_at_gamma_ev": 3.817, "failures": [], "structure_from_the_learned_potential": {"cubic_cell_side_angstrom": 11.409, "positions_angstrom": {"Al": [[7.85, 8.789, 10.003], [2.995, 0.313, 3.166], [5.74, 2.062, 0.58], [8.723, 8.39, 2.481]], "O": [[11.1, 10.842, 4.908], [2.026, 0.683, 1.711], [2.306, 0.693, 4.802], [4.622, 9.324, 5.287], [4.625, 10.948, 3.218], [6.049, 0.156, 0.269], [9.654, 4.915, 6.657], [4.499, 6.225, 0.561], [2.022, 2.924, 8.156], [4.645, 3.676, 8.572], [8.22, 7.549, 4.042], [5.418, 3.916, 0.992], [3.894, 1.978, 3.07], [0.17, 2.601, 1.108], [8.739, 2.944, 7.766], [6.484, 1.876, 7.917], [0.003, 9.975, 7.851], [8.511, 6.69, 1.769], [4.05, 2.001, 6.472], [2.026, 10.148, 3.425], [4.033, 1.763, 0.17], [6.181, 9.416, 9.809], [4.827, 10.4, 7.741], [6.587, 5.943, 5.432], [5.975, 6.31, 2.73], [8.361, 10.387, 10.753], [0.846, 8.236, 4.704], [6.654, 2.575, 10.549], [6.591, 1.869, 2.156], [8.76, 9.959, 3.57], [10.247, 8.936, 1.644], [5.602, 7.351, 7.397], [0.909, 5.329, 6.843], [5.56, 3.992, 3.734], [10.54, 7.611, 6.99], [3.921, 6.417, 9.437], [2.905, 7.213, 7.071], [9.17, 3.221, 10.183], [2.185, 8.321, 11.11], [1.027, 6.354, 9.378], [10.531, 1.134, 8.73], [10.552, 5.452, 11.347], [9.833, 4.157, 2.312], [1.466, 0.585, 7.107], [9.081, 7.786, 10.88], [10.166, 0.271, 1.096], [9.147, 5.7, 9.068], [3.549, 7.82, 3.46], [7.316, 9.141, 1.521], [11.098, 6.503, 2.787], [7.886, 2.939, 4.693], [7.027, 7.127, 9.535], [1.708, 2.022, 10.587], [8.815, 9.029, 8.495], [4.189, 4.972, 6.466], [3.725, 10.315, 10.21], [1.695, 5.68, 0.826], [6.732, 4.84, 8.061], [11.175, 4.262, 4.611], [4.168, 9.292, 1.311], [11.206, 10.113, 10.505], [3.319, 4.026, 10.49], [1.936, 5.882, 3.759], [7.222, 9.69, 6.141], [10.069, 1.62, 3.381], [8.631, 0.463, 5.575]], "Te": [[5.703, 3.483, 6.98], [1.433, 10.164, 5.247], [3.331, 2.325, 9.447], [4.978, 5.119, 10.375], [10.075, 4.11, 8.583], [7.581, 5.792, 3.781], [9.494, 2.187, 5.152], [0.346, 4.72, 2.82], [10.586, 8.42, 8.695], [2.452, 5.665, 8.132], [8.701, 6.001, 11.36], [4.563, 5.069, 2.248], [0.648, 6.817, 11.248], [4.564, 6.778, 5.916], [10.934, 6.004, 5.759], [9.208, 10.033, 5.371], [4.969, 9.07, 3.103], [0.586, 0.096, 8.966], [11.408, 10.272, 0.999], [7.75, 10.926, 1.013], [2.168, 2.142, 6.233], [7.42, 6.603, 7.74], [9.797, 2.35, 1.591], [5.654, 10.717, 6.068], [1.55, 7.614, 3.043], [5.357, 11.062, 9.584], [4.032, 8.459, 11.001], [5.674, 2.095, 3.776], [7.98, 1.89, 9.295], [2.271, 2.391, 0.981]]}}, "structure_relaxed_by_dft": {"cubic_cell_side_angstrom": 11.609, "positions_angstrom": {"Al": [[7.984, 8.944, 10.127], [3.045, 0.324, 3.293], [5.824, 2.031, 0.568], [8.868, 8.591, 2.521]], "O": [[11.33, 11.045, 5.017], [2.113, 0.701, 1.811], [2.376, 0.669, 4.967], [4.822, 9.474, 5.395], [4.644, 11.087, 3.281], [6.193, 0.112, 0.216], [9.832, 5.051, 6.74], [4.548, 6.217, 0.547], [2.062, 2.919, 8.354], [4.652, 3.757, 8.704], [8.178, 7.742, 4.021], [5.494, 3.913, 0.98], [3.976, 1.973, 3.215], [0.277, 2.6, 1.127], [8.873, 3.007, 7.837], [6.542, 2.029, 8.071], [11.528, 10.185, 8.043], [8.773, 6.879, 1.783], [4.087, 2.048, 6.641], [2.041, 10.374, 3.523], [4.116, 1.702, 0.236], [6.314, 9.584, 10.006], [5.044, 10.535, 7.885], [6.538, 6.098, 5.43], [6.104, 6.345, 2.647], [8.518, 10.521, 10.925], [0.877, 8.415, 4.753], [6.683, 2.552, 10.709], [6.615, 1.798, 2.165], [9.017, 10.096, 3.67], [10.392, 9.145, 1.644], [5.64, 7.404, 7.561], [0.892, 5.468, 7.012], [5.704, 4.011, 3.688], [10.752, 7.789, 7.113], [3.922, 6.422, 9.645], [2.914, 7.305, 7.311], [9.124, 3.389, 10.25], [2.275, 8.419, 11.391], [1.073, 6.529, 9.555], [10.75, 1.149, 8.957], [10.697, 5.652, 11.429], [10.193, 4.247, 2.315], [1.572, 0.548, 7.332], [9.184, 7.943, 11.03], [10.389, 0.298, 1.171], [9.174, 5.825, 9.129], [3.609, 8.046, 3.548], [7.48, 9.376, 1.58], [11.406, 6.608, 2.806], [8.119, 2.991, 4.64], [7.116, 7.284, 9.667], [1.82, 1.967, 10.805], [8.959, 9.147, 8.622], [4.224, 5.094, 6.603], [3.829, 10.402, 10.397], [1.659, 5.72, 0.773], [6.778, 4.929, 8.169], [11.423, 4.443, 4.708], [4.318, 9.387, 1.315], [11.4, 10.327, 10.754], [3.399, 4.001, 10.7], [2.028, 6.051, 3.85], [7.417, 9.978, 6.238], [10.434, 1.764, 3.467], [8.841, 0.519, 5.51]], "Te": [[5.697, 3.59, 7.118], [1.45, 10.341, 5.322], [3.377, 2.358, 9.606], [5.007, 5.147, 10.547], [10.105, 4.228, 8.691], [7.607, 5.966, 3.879], [9.69, 2.263, 5.193], [0.428, 4.821, 2.916], [10.738, 8.588, 8.805], [2.424, 5.761, 8.334], [8.871, 6.2, 0.007], [4.69, 5.092, 2.225], [0.674, 6.935, 11.445], [4.544, 6.912, 6.114], [11.143, 6.119, 5.893], [9.411, 10.288, 5.459], [5.027, 9.238, 3.158], [0.56, 0.066, 9.183], [11.58, 10.466, 1.044], [7.895, 11.111, 0.949], [2.203, 2.089, 6.418], [7.487, 6.693, 7.923], [10.129, 2.405, 1.656], [5.786, 10.888, 6.181], [1.6, 7.744, 3.127], [5.44, 11.186, 9.765], [4.106, 8.572, 11.223], [5.778, 2.124, 3.801], [8.017, 2.002, 9.404], [2.391, 2.354, 0.997]]}}, "run_times": ["melt and quench on the learned potential PET-MAD-S 1.6 (with VASP's single points, to correct its pressure), 6 runs (98 to 103 atoms): 7,873 to 8,431 s each on 4 vCPUs (AMD EPYC).", "r²SCAN+rVV10 relaxation in VASP, 6 runs (98 to 103 atoms): 347 to 2,510 s each on 16 vCPUs (AMD EPYC).", "r²SCAN response to a field in VASP, 4 runs (100 to 103 atoms): 617 to 2,359 s each on 16 vCPUs (AMD EPYC, Intel Xeon).", "r²SCAN+rVV10 force constants in VASP, 4 runs (100 to 103 atoms): 470 to 685 s each on 16 vCPUs (AMD EPYC, Intel Xeon).", "r²SCAN+rVV10 elastic constants in VASP, 6 runs (98 to 103 atoms): 628 to 1,438 s each on 16 vCPUs (AMD EPYC, Intel Xeon).", "HSE06 levels in VASP, 4 runs (100 to 103 atoms): 133 to 230 s each on 16 vCPUs (AMD EPYC).", "r²SCAN optical spectrum in VASP, 4 runs (100 to 103 atoms): 493 to 1,076 s each on 16 vCPUs (AMD EPYC)."]}